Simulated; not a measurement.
{"formula": "AgAu2Zn5", "space_group": "I4/mmm", "property": "optical response and colour of a metal", "method": {"name": "r²SCAN", "program": "dft", "known_error": "In our tests on 21 metals, its reflectance near 633 nm missed the measured one by 4 percentage points in the median, but by 19 to 28 in copper, TiN and AuAl₂, and in an earlier test by 38 in VN."}, "notes": ["The spectrum is that of independent particles, without local fields or spin–orbit coupling. The free electrons' damping isn't calculated, but taken as 0.1 eV. The transitions between bands are smeared by 0.1 eV, and their lifetimes, which would smooth peaks and dips, are left out.", "A reflectance is a flat surface's at normal incidence, and the colour is that of its mirror reflection in daylight. They and ε are means over polarisations. The film is free-standing and has that mean ε, and the sunlight is AM1.5G. The sphere is far smaller than the wavelength, and a value for a range is a mean over photon energy. The dip is the lowest clear local minimum from 390 to 750 nm, and its place is only rough.", "r²SCAN puts the filled d bands of Au too high, so any transitions from them begin too low, in a true metal by some tenths of an eV.", "The lowest plasmon is taken as the first energy at which ε₁ rises through zero with an ε₂ under 2, or under 5 if that zero is sharp. The strongest peak of energy loss can lie far higher. Over 8 eV ε₁ often grazes zero, so the plasmon can be many eV wide, and another zero could have counted. Its energy hasn't been tested against measurement."], "caution": "The crystal's structure or ground state is in some doubt; see the notes after the results.", "values": {"unscreened_plasma_energy_of_free_electrons_eV": 8.44, "least_unscreened_plasma_energy_over_polarisations_eV": 7.98, "polarisation_of_plasmon_and_onset": "none, as they are those of the mean ε", "lowest_plasmon_eV": 11.26, "interband_onset_eV": null, "reflectance_percent": {"450 nm": 69, "550 nm": 70, "633 nm": 72, "650 nm": 73}, "permittivity_at_633_nm": {"ε1": -16, "ε2": 17}, "dip_in_reflectance": {"wavelength_nm": 490, "reflectance_percent": 68}, "interband_ε2": {"0.5 eV": 73, "0.75 eV": 46, "1 eV": 37, "1.25 eV": 21, "1.5 eV": 15, "2 eV": 16, "3 eV": 12, "5 eV": 3.1}, "plasmonic_quality_−ε1/ε2_at_633_nm": 0.95, "colour_CIELAB": {"L*": 87, "a*": 2, "b*": 1, "C*": 2}, "sunlight_absorbed_by_an_opaque_piece_percent": 20, "daylight_through_a_10_nm_film_percent": 22, "width_of_hyperbolic_range_eV": 0.0, "absorption_of_a_small_sphere_in_water_um2_per_um3": {"400 to 700 nm": 13, "700 to 1350 nm": 2.2}, "mean_interband_ε2_from_800_to_2500_nm": 36}, "structure": {"cell": {"a": 4.585, "c": 11.627}, "sites": [["Ag", "2a", 0, 0, 0], ["Au", "4e", 0, 0, 0.2561], ["Zn", "2b", 0, 0, 0.5], ["Zn", "8g", 0, 0.5, 0.124]], "relaxed_in": "r²SCAN", "starting_structure": "a calculated one from the Alexandria database"}, "ground_state": {"method": "r²SCAN", "program": "dft", "energy_above_hull_meV_per_atom": 56, "magnetic_order": "none"}, "notes_on_the_results": {"notes": ["The free electrons' plasma energy is 8.44 eV (8.7 across c and 8.0 along c). With the transitions between bands, the lowest plasmon lies at 11.26 eV, where the mean ε₁ rises through zero and ε₂, with the free electrons' part, is 1.7.", "The mean ε₂ of the transitions between bands is already over 1 at 0.3 eV, the lowest energy that is looked at, so no onset is given. A clear window, in which it stays under 1 just above the plasmon, is looked for only where the plasmon lies under 5 eV.", "At 633 nm, by axis, ε is −19 + 17i across c and −9.0 + 16i along c. Depending on the polarisation, it reflects 76% across c and 63% along c, a contrast of 13 points.", "The absorption of a small sphere of it in water has no strong, clear peak between 0.5 and 5 eV, but rises to 170 μm² per μm³ by 5 eV. The sphere's plasmon needs ε₁ near −3.5 and a small ε₂.", "The remaining notes are on the crystal's structure and ground state.", "The crystal's relaxation moved far from the starting structure."]}, "run_times": {"this_property": ["r²SCAN single point with independent-particle optics (8 atoms, 512 k-points, 98 bands, k·p interpolation between the k-points): 66 s on 4 vCPUs (AMD EPYC)."]}}